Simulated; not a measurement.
{"formula": "La2CuZn3Al4", "space_group": "P-4m2", "property": "plasma frequency and Fermi velocity", "method": {"name": "r²SCAN", "program": "The DFT code and BoltzTraP2 26.3.1", "known_error": "In our tests on 28 metals, its plasma frequencies missed the measured ones by 13% in the median and were mostly too high, most of all in the magnets Fe and FeSn, at 1.7 and 2.6 times the measured."}, "notes": ["BoltzTraP2 interpolated the bands from 115 irreducible k-points. The sums over the Fermi surface are at 300 K, without spin–orbit coupling. The plasma frequency is Drude's, unscreened. All electrons are taken to have one mean free path λ, which isn't calculated. Correlations that make electrons heavier are left out."], "structure": {"cell": {"a": 4.3, "c": 10.608}, "sites": [["La", "2g", 0, 0.5, 0.243], ["Cu", "1a", 0, 0, 0], ["Zn", "1b", 0.5, 0.5, 0], ["Zn", "2g", 0, 0.5, 0.639], ["Al", "1c", 0.5, 0.5, 0.5], ["Al", "1d", 0, 0, 0.5], ["Al", "2g", 0, 0.5, 0.8787]], "relaxed_in": "r²SCAN", "starting_structure": "a calculated one from the Alexandria database"}, "values": {"plasma_frequency_eV": 4.56, "rms_fermi_velocity_1e5_m_per_s": 6.69, "resistivity_times_mean_free_path_1e-16_ohm_m2": 16.4, "lowest_plasma_frequency_eV": 3.89, "highest_plasma_frequency_eV": 4.86, "resistivity_times_mean_free_path_along_best_axis_1e-16_ohm_m2": 14.5, "resistivity_times_mean_free_path_along_worst_axis_1e-16_ohm_m2": 22.1}, "ground_state": {"method": "r²SCAN", "program": "dft", "energy_above_hull_meV_per_atom": 30, "magnetic_order": "none"}, "notes_on_the_results": {"notes": ["The plasma frequency is 4.86 eV in the ab plane and 3.89 along c, with a root mean square of 4.56. On their own k-mesh, these sums have 0.35 states per eV and atom at the Fermi level.", "The resistivity times λ is 14.5 × 10⁻¹⁶ Ω m² in the ab plane and 22.1 along c, with a harmonic mean of 16.4."]}, "run_times": {"this_property": ["r²SCAN single point with band energies (10 atoms, 256 k-points, bands at 50 k-points): 25 s on 4 vCPUs (AMD EPYC).", "r²SCAN single point with band energies, 2 runs (10 atoms, 256 k-points): 12 s (bands at 115 k-points) and 22 s (bands at 320 k-points) on 16 vCPUs (AMD EPYC).", "BoltzTraP2, band interpolation and Boltzmann transport, 2 runs (10 atoms, 5 bands): 6 s (50 irreducible k-points) and 7 s (115 irreducible k-points) on 4 vCPUs (AMD EPYC).", "Together these used 12 vCPU-minutes."]}}